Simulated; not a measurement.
{"formula": "Ag2Ga2Se3S", "space_group": "C2", "property": "electric field gradients and quadrupole couplings", "method": {"name": "r²SCAN", "program": "dft", "known_error": "In our tests on 74 crystals, 83 quadrupole couplings of various elements lay typically 10% from the measured ones, and within 25% four times in five, though small ones can be far off."}, "notes": ["The gradients are for atoms at rest. Vzz is the tensor's principal value of largest size. A coupling is the size of eQVzz/h, for the isotope's tabulated quadrupole moment Q (Stone, IAEA, INDC(NDS)-0833, 2021). A site's number counts its element's sites in the structure's order.", "The remaining notes are on the crystal's structure and ground state.", "r²SCAN puts Cu's and Ag's filled d levels too high, so such a compound's gap is typically 0.6 to 1.1 eV too narrow, and can close."], "caution": "Some of these results are doubtful; see the notes after them.", "structure": {"cell": {"a": 12.29, "b": 6.012, "c": 5.885, "beta": 118.44}, "sites": [["Ag", "4c", 0.1138, 0, 0.827], ["Ga", "4c", 0.1246, 0.4961, 0.3762], ["Se", "2a", 0, 0.7206, 0], ["Se", "4c", 0.2428, 0.2357, 0.2697], ["S", "2b", 0, 0.3004, 0.5]], "relaxed_in": "r²SCAN", "starting_structure": "a calculated one from the Materials Project"}, "values": {"sites": {"Ag": {"Vzz_1e21_V_per_m2": 6.13, "asymmetry": 0.59}, "Ga": {"Vzz_1e21_V_per_m2": 0.153, "asymmetry": 0.66, "Vzz_axis": "towards a neighbouring S", "isotope": "69Ga", "quadrupole_coupling_size_MHz": 0.631, "highest_NQR_line_MHz": 0.337}, "Se1": {"Vzz_1e21_V_per_m2": -19.5, "asymmetry": 0.75}, "Se2": {"Vzz_1e21_V_per_m2": -17.6, "asymmetry": 0.88}, "S": {"Vzz_1e21_V_per_m2": -9.02, "asymmetry": 0.67, "isotope": "33S", "quadrupole_coupling_size_MHz": 15.1, "highest_NQR_line_MHz": 8.12}}}, "ground_state": {"method": "r²SCAN", "program": "dft", "energy_above_hull_meV_per_atom": 2, "magnetic_order": "none"}, "notes_on_the_results": {"notes": ["By Löwdin's projections, Ga's p orbital along the axis of Vzz holds 0.56 electrons, and the two across it 0.57 each on average. These counts move charge from anions to cations, so they compare only between sites with like neighbours, and to about 0.03 electron. So small an imbalance says little about the gradient.", "Where the asymmetry is near 1, Vzz's sign and axis say little."]}, "run_times": {"this_property": ["r²SCAN single point with electric field gradients (8 atoms, 200 k-points): 27 s on 4 vCPUs (Intel Xeon).", "r²SCAN single point (8 atoms, 200 k-points): 35 s on 4 vCPUs (Intel Xeon).", "Together these used 4.1 vCPU-minutes."]}}